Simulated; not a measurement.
{"material": "amorphous Nb₀.₉Zr₀.₁O₂.₄₅ on GaSb", "family": "amorphous insulators on silicon, germanium and other cubic channels", "design": {"channel": "GaSb", "host": "Nb", "guest": "Zr", "share": 0.1, "nitrogen": 0}, "what": "one periodic stack of amorphous Nb₀.₉Zr₀.₁O₂.₄₅ and GaSb(001), with two interfaces", "formula": "Ga48Nb38Zr4O115Sb40", "method": "A stack is periodic, with two abrupt interfaces on GaSb(001), and has no native oxide, interlayer, hydrogen or fixed charge. Both of the channel's faces end in Ga. The insulator has just enough extra anions to take the electrons of the faces' cut bonds. The insulator was melted and quenched between the faces by the learned potential PET-MAD, with every mass set to 25 u, under restraints that keep the channel whole, its back bonds free of anions, the anions apart and the film unpolarised. Then r²SCAN relaxed it for up to about eight steps at one k-point, with the channel's inner planes held, and lined up the two sides by the potentials at their atoms. The insulator's edges are medians over 6 cells of the glass alone, which PET-MAD quenched and r²SCAN relaxed. They are from PBE0 with 1/ε∞ of exact exchange, in one snapshot of PET-MAD's zero-point and 300 K vibrations. The channel's edges are HSE06's at r²SCAN's lattice, with the valence edge raised as spin–orbit coupling raises r²SCAN's. The code is our DFT code, but for the channel's lattice and spin–orbit shift and the glass's ε∞, which are VASP's.", "check_against_measurements": {"summary": "This method failed its check, against internal photoemission from one group on 12 channels and photoemission from seven groups on silicon. Between channels, a change in the insulator's conduction edge over the channel's valence edge was 0.68 eV off (root mean square), where 0.5 was allowed and predicting no change gives 0.70. A change of insulator was 0.69 eV off for electrons, against 0.64, and 0.87 for holes, against 0.92. Without silica, both were about twice as far off as predicting no change. Against internal photoemission, the conduction edges of insulators other than silica lay 0.5 eV too low on silicon, on average, and 0.5 eV too high on germanium. Barriers for holes were 0.7 eV too high on average, and Al₂O₃'s and HfO₂'s on silicon 0.9 to 2.3 eV too high. Nine of the alloy channels weren't compared, SiGe among them. The channel's gap, which the barrier for electrons subtracts, is unchecked, as are the density, the permittivity and the bonds.", "properties": {}}, "caveats": ["The potential feels no long-range field, and it sets where the ions near the interface end up, and so the interface's dipole. Melting eight pairs again in r²SCAN moved their mean barriers by up to 0.7 eV, and the standard errors leave that out.", "A stack has a gap if r²SCAN gives it over 0.3 eV at its one k-point. The others are averaged in, and the mean is unsound if they are the majority.", "By our own rule, a cell is partly crystallised if its cations' strongest Bragg peak is over half a perfect crystal's. Glassy ones have 0.15 to 0.4 of it, and some lie between.", "The hybrid's gaps of these glasses can miss those of real films by about 2 eV either way. Silica's is 9.9 eV against a measured 8.9 (Afanas'ev and Stesmans, 2000)."], "this_stack": {"electron_barrier_ev": 0.865, "hole_barrier_ev": 3.998, "r2scan_gap_at_one_k_point_ev": 0.47}, "mean_of_all_stacks": {"electron_barrier_ev": 0.747, "hole_barrier_ev": 4.116, "percent_with_a_gap": 80.0}, "partly_crystallised": false, "strongest_bragg_peak_of_the_cations": 0.196, "mean_atom_of_the_channel_faces": {"bonds_to_insulator_anions": 2.062, "bonds_to_insulator_cations": 0.062, "bonds_along_the_face": 0.0, "share_with_under_four_bonds": 0.062}, "largest_force_left_ev_angstrom": 0.097, "quench_ps": 13.8, "structure_from_learned_potential": {"lattice_angstrom": [[12.272, 0.0, 0.0], [0.0, 12.272, 0.0], [0.0, 0.0, 37.351]], "sites_fractional": [["Ga", 0.0364, 0.0545, 0.4134], ["Ga", 0.2514, 0.2256, 0.4155], ["Ga", 0.9478, 0.4529, 0.416], ["Ga", 0.2481, 0.79, 0.4059], ["Ga", 0.462, 0.9585, 0.4108], ["Ga", 0.7214, 0.2944, 0.4247], ["Ga", 0.4788, 0.5068, 0.4017], ["Ga", 0.7872, 0.7384, 0.4158], ["Sb", 0.1255, 0.3709, 0.3776], ["Sb", 0.3777, 0.1177, 0.3694], ["Sb", 0.1138, 0.8962, 0.3656], ["Sb", 0.3607, 0.6441, 0.3677], ["Sb", 0.6199, 0.3786, 0.3681], ["Sb", 0.8696, 0.1426, 0.3763], ["Sb", 0.6358, 0.8666, 0.3771], ["Sb", 0.8802, 0.61, 0.3684], ["Ga", 0.0002, 0.2482, 0.3323], ["Ga", 0.2515, 0.0025, 0.3266], ["Ga", 0.0006, 0.7493, 0.329], ["Ga", 0.2407, 0.4958, 0.3311], ["Ga", 0.4985, 0.2464, 0.3283], ["Ga", 0.7601, 0.0051, 0.3335], ["Ga", 0.5075, 0.7548, 0.33], ["Ga", 0.7486, 0.4997, 0.3272], ["Sb", 0.125, 0.125, 0.2875], ["Sb", 0.375, 0.375, 0.2875], ["Sb", 0.125, 0.625, 0.2875], ["Sb", 0.375, 0.875, 0.2875], ["Sb", 0.625, 0.125, 0.2875], ["Sb", 0.875, 0.375, 0.2875], ["Sb", 0.625, 0.625, 0.2875], ["Sb", 0.875, 0.875, 0.2875], ["Ga", 0.0, 0.0, 0.2464], ["Ga", 0.25, 0.25, 0.2464], ["Ga", 0.0, 0.5, 0.2464], ["Ga", 0.25, 0.75, 0.2464], ["Ga", 0.5, 0.0, 0.2464], ["Ga", 0.75, 0.25, 0.2464], ["Ga", 0.5, 0.5, 0.2464], ["Ga", 0.75, 0.75, 0.2464], ["Sb", 0.125, 0.375, 0.2053], ["Sb", 0.375, 0.125, 0.2053], ["Sb", 0.125, 0.875, 0.2053], ["Sb", 0.375, 0.625, 0.2053], ["Sb", 0.625, 0.375, 0.2053], ["Sb", 0.875, 0.125, 0.2053], ["Sb", 0.625, 0.875, 0.2053], ["Sb", 0.875, 0.625, 0.2053], ["Ga", 0.0, 0.25, 0.1643], ["Ga", 0.25, 0.0, 0.1643], ["Ga", 0.0, 0.75, 0.1643], ["Ga", 0.25, 0.5, 0.1643], ["Ga", 0.5, 0.25, 0.1643], ["Ga", 0.75, 0.0, 0.1643], ["Ga", 0.5, 0.75, 0.1643], ["Ga", 0.75, 0.5, 0.1643], ["Sb", 0.125, 0.125, 0.1232], ["Sb", 0.375, 0.375, 0.1232], ["Sb", 0.125, 0.625, 0.1232], ["Sb", 0.375, 0.875, 0.1232], ["Sb", 0.625, 0.125, 0.1232], ["Sb", 0.875, 0.375, 0.1232], ["Sb", 0.625, 0.625, 0.1232], ["Sb", 0.875, 0.875, 0.1232], ["Ga", 0.9991, 0.9995, 0.0836], ["Ga", 0.2463, 0.2573, 0.0814], ["Ga", 0.9978, 0.504, 0.0793], ["Ga", 0.249, 0.7477, 0.0836], ["Ga", 0.494, 0.006, 0.0829], ["Ga", 0.7512, 0.2518, 0.083], ["Ga", 0.5009, 0.501, 0.0824], ["Ga", 0.7502, 0.7488, 0.082], ["Sb", 0.1347, 0.3916, 0.0373], ["Sb", 0.3579, 0.1182, 0.0426], ["Sb", 0.122, 0.8709, 0.0453], ["Sb", 0.3782, 0.6319, 0.0416], ["Sb", 0.6317, 0.3832, 0.0425], ["Sb", 0.8759, 0.1253, 0.0438], ["Sb", 0.624, 0.8809, 0.0446], ["Sb", 0.8764, 0.6405, 0.0372], ["Ga", 0.0492, 0.2128, 0.0098], ["Ga", 0.2424, 0.9754, 0.9987], ["Ga", 0.9725, 0.804, 0.998], ["Ga", 0.2645, 0.5343, 0.9915], ["Ga", 0.5126, 0.2294, 0.0139], ["Ga", 0.7212, 0.0278, 0.0046], ["Ga", 0.4673, 0.7955, 0.0061], ["Ga", 0.7497, 0.5123, 0.9987], ["O", 0.8268, 0.7413, 0.7889], ["O", 0.3584, 0.2635, 0.4498], ["O", 0.8895, 0.3616, 0.5687], ["Nb", 0.2364, 0.1768, 0.8845], ["O", 0.6251, 0.0907, 0.8897], ["O", 0.4849, 0.8706, 0.6815], ["O", 0.9173, 0.7676, 0.4424], ["Nb", 0.4516, 0.8874, 0.9304], ["Nb", 0.4141, 0.5841, 0.7754], ["O", 0.7018, 0.2049, 0.5566], ["O", 0.3747, 0.8978, 0.9842], ["Nb", 0.8892, 0.6461, 0.4795], ["Nb", 0.0455, 0.3977, 0.8663], ["O", 0.2756, 0.6037, 0.8009], ["Nb", 0.6546, 0.6936, 0.9324], ["O", 0.606, 0.135, 0.7599], ["O", 0.5442, 0.494, 0.7657], ["O", 0.8175, 0.5097, 0.6086], ["O", 0.0076, 0.9657, 0.4529], ["O", 0.345, 0.88, 0.4317], ["O", 0.7527, 0.655, 0.4571], ["O", 0.3192, 0.4183, 0.9672], ["Nb", 0.6065, 0.0871, 0.4764], ["Nb", 0.8658, 0.3006, 0.9422], ["Nb", 0.4666, 0.3524, 0.4707], ["O", 0.5096, 0.6961, 0.7981], ["O", 0.2979, 0.2003, 0.605], ["Nb", 0.8887, 0.1334, 0.6648], ["O", 0.1887, 0.036, 0.5746], ["Nb", 0.4977, 0.0195, 0.7651], ["O", 0.3411, 0.4828, 0.7418], ["O", 0.1674, 0.2972, 0.8648], ["O", 0.6063, 0.1236, 0.9961], ["O", 0.0043, 0.2013, 0.6893], ["O", 0.535, 0.2561, 0.9027], ["Nb", 0.5291, 0.7428, 0.7087], ["O", 0.6087, 0.3484, 0.4544], ["O", 0.9632, 0.3524, 0.7419], ["O", 0.6537, 0.7133, 0.7408], ["O", 0.0333, 0.3676, 0.634], ["O", 0.4729, 0.1563, 0.5707], ["O", 0.4781, 0.0365, 0.9386], ["O", 0.7738, 0.9405, 0.8791], ["O", 0.3664, 0.4073, 0.8864], ["O", 0.1639, 0.9169, 0.957], ["O", 0.9834, 0.8994, 0.9114], ["O", 0.9458, 0.0787, 0.552], ["O", 0.3833, 0.1667, 0.8551], ["Nb", 0.1744, 0.7654, 0.9378], ["O", 0.4652, 0.1516, 0.6569], ["Nb", 0.8231, 0.9417, 0.9274], ["O", 0.0521, 0.6983, 0.8245], ["O", 0.6514, 0.8447, 0.8259], ["O", 0.2687, 0.9899, 0.6743], ["Nb", 0.3448, 0.9086, 0.4883], ["O", 0.1514, 0.1297, 0.431], ["O", 0.54, 0.6591, 0.8959], ["Nb", 0.5299, 0.186, 0.8555], ["O", 0.7417, 0.5886, 0.9062], ["O", 0.8387, 0.1925, 0.7784], ["Zr", 0.78, 0.0737, 0.5506], ["O", 0.1336, 0.5213, 0.8593], ["O", 0.4129, 0.6894, 0.7379], ["O", 0.1342, 0.4363, 0.6988], ["O", 0.7541, 0.3945, 0.8255], ["Nb", 0.7992, 0.4804, 0.5596], ["O", 0.1204, 0.1214, 0.9105], ["O", 0.523, 0.7726, 0.9599], ["O", 0.4316, 0.0473, 0.7223], ["O", 0.5704, 0.0554, 0.8272], ["O", 0.9168, 0.9292, 0.9767], ["O", 0.855, 0.9813, 0.6637], ["Nb", 0.6258, 0.9412, 0.8628], ["O", 0.3993, 0.9804, 0.6136], ["O", 0.6978, 0.5897, 0.8133], ["O", 0.3144, 0.2231, 0.9229], ["O", 0.0112, 0.9235, 0.8352], ["Nb", 0.3283, 0.9366, 0.8408], ["O", 0.9089, 0.5177, 0.8578], ["O", 0.5954, 0.8572, 0.906], ["Nb", 0.0436, 0.0257, 0.5862], ["O", 0.7083, 0.0182, 0.5062], ["O", 0.1288, 0.0933, 0.9922], ["Nb", 0.4064, 0.001, 0.6699], ["Nb", 0.9992, 0.8223, 0.8664], ["O", 0.1318, 0.7388, 0.8893], ["O", 0.9906, 0.3638, 0.911], ["O", 0.4613, 0.5069, 0.8248], ["Nb", 0.2116, 0.6505, 0.8431], ["Nb", 0.4098, 0.2657, 0.6302], ["Zr", 0.8779, 0.3664, 0.7893], ["O", 0.7167, 0.3574, 0.7594], ["O", 0.7833, 0.1691, 0.7007], ["O", 0.6628, 0.6068, 0.9733], ["O", 0.4895, 0.9957, 0.4607], ["Nb", 0.7659, 0.4751, 0.8734], ["O", 0.9863, 0.8858, 0.5985], ["O", 0.5436, 0.1967, 0.5011], ["O", 0.7718, 0.7886, 0.9395], ["Nb", 0.8442, 0.888, 0.6219], ["O", 0.3543, 0.3642, 0.6642], ["Nb", 0.2862, 0.4734, 0.6947], ["Nb", 0.6587, 0.7253, 0.7907], ["Nb", 0.4638, 0.5353, 0.8795], ["Zr", 0.5596, 0.2916, 0.5532], ["O", 0.9802, 0.325, 0.8287], ["Nb", 0.5961, 0.1486, 0.9403], ["O", 0.2478, 0.6485, 0.959], ["O", 0.1908, 0.8901, 0.4922], ["O", 0.874, 0.7364, 0.8598], ["O", 0.5052, 0.4775, 0.928], ["O", 0.1479, 0.7454, 0.4396], ["O", 0.8901, 0.0796, 0.9251], ["Zr", 0.0388, 0.0405, 0.9472], ["O", 0.6074, 0.4679, 0.8639], ["O", 0.0081, 0.0971, 0.6268], ["O", 0.5116, 0.3412, 0.6031], ["O", 0.4571, 0.3774, 0.5196], ["O", 0.2293, 0.0273, 0.8613], ["O", 0.8519, 0.3544, 0.4332], ["O", 0.0471, 0.7322, 0.9622], ["O", 0.4987, 0.2613, 0.9651], ["O", 0.2924, 0.598, 0.675], ["O", 0.3729, 0.9908, 0.7964], ["O", 0.9179, 0.5245, 0.7864], ["O", 0.5503, 0.6455, 0.677], ["O", 0.7943, 0.7617, 0.6307], ["O", 0.788, 0.351, 0.8981], ["O", 0.8325, 0.2276, 0.6298], ["O", 0.9671, 0.5393, 0.4576], ["O", 0.4322, 0.4832, 0.4467], ["O", 0.6647, 0.4292, 0.5501], ["O", 0.9889, 0.75, 0.5042], ["O", 0.3188, 0.833, 0.9171], ["Nb", 0.3527, 0.0652, 0.577], ["O", 0.3655, 0.0029, 0.5298], ["Nb", 0.9073, 0.6474, 0.8163], ["O", 0.8374, 0.4153, 0.9717], ["O", 0.4508, 0.9312, 0.8715], ["O", 0.9755, 0.2178, 0.9661], ["O", 0.3305, 0.6218, 0.8724], ["O", 0.5578, 0.2936, 0.8208], ["Nb", 0.0602, 0.8328, 0.4681], ["Nb", 0.8936, 0.3738, 0.6228], ["O", 0.8456, 0.5859, 0.5264], ["O", 0.874, 0.4079, 0.675], ["O", 0.7333, 0.2231, 0.9485], ["O", 0.4002, 0.7898, 0.5027], ["Nb", 0.6048, 0.4428, 0.8086], ["O", 0.2614, 0.8048, 0.8342], ["O", 0.7549, 0.9657, 0.5895], ["Nb", 0.0037, 0.3573, 0.6955], ["Nb", 0.41, 0.3586, 0.9326], ["Nb", 0.7302, 0.212, 0.7473], ["O", 0.5604, 0.8932, 0.7572], ["O", 0.6832, 0.1485, 0.4398], ["O", 0.705, 0.0057, 0.9543]]}, "structure_after_r2scan": {"lattice_angstrom": [[12.272, 0.0, 0.0], [0.0, 12.272, 0.0], [0.0, 0.0, 37.351]], "sites_fractional": [["Ga", 0.0331, 0.0511, 0.4115], ["Ga", 0.2461, 0.2212, 0.4135], ["Ga", 0.9413, 0.4484, 0.4141], ["Ga", 0.2468, 0.7897, 0.4036], ["Ga", 0.4647, 0.9588, 0.4117], ["Ga", 0.7106, 0.296, 0.4265], ["Ga", 0.4731, 0.506, 0.4011], ["Ga", 0.7837, 0.7368, 0.4115], ["Sb", 0.1217, 0.3694, 0.3775], ["Sb", 0.3782, 0.1147, 0.3696], ["Sb", 0.1124, 0.8978, 0.3643], ["Sb", 0.3601, 0.6447, 0.3664], ["Sb", 0.6151, 0.3774, 0.369], ["Sb", 0.8663, 0.1444, 0.3767], ["Sb", 0.6356, 0.8698, 0.3767], ["Sb", 0.8803, 0.607, 0.3664], ["Ga", 0.9987, 0.247, 0.3318], ["Ga", 0.2522, 0.0028, 0.3259], ["Ga", 0.0006, 0.749, 0.3282], ["Ga", 0.239, 0.4944, 0.3308], ["Ga", 0.4967, 0.2446, 0.3282], ["Ga", 0.7606, 0.0079, 0.3328], ["Ga", 0.5086, 0.7561, 0.3295], ["Ga", 0.7452, 0.4971, 0.327], ["Sb", 0.125, 0.125, 0.2875], ["Sb", 0.375, 0.375, 0.2875], ["Sb", 0.125, 0.625, 0.2875], ["Sb", 0.375, 0.875, 0.2875], ["Sb", 0.625, 0.125, 0.2875], ["Sb", 0.875, 0.375, 0.2875], ["Sb", 0.625, 0.625, 0.2875], ["Sb", 0.875, 0.875, 0.2875], ["Ga", 0.0, 0.0, 0.2464], ["Ga", 0.25, 0.25, 0.2464], ["Ga", 0.0, 0.5, 0.2464], ["Ga", 0.25, 0.75, 0.2464], ["Ga", 0.5, 0.0, 0.2464], ["Ga", 0.75, 0.25, 0.2464], ["Ga", 0.5, 0.5, 0.2464], ["Ga", 0.75, 0.75, 0.2464], ["Sb", 0.125, 0.375, 0.2053], ["Sb", 0.375, 0.125, 0.2053], ["Sb", 0.125, 0.875, 0.2053], ["Sb", 0.375, 0.625, 0.2053], ["Sb", 0.625, 0.375, 0.2053], ["Sb", 0.875, 0.125, 0.2053], ["Sb", 0.625, 0.875, 0.2053], ["Sb", 0.875, 0.625, 0.2053], ["Ga", 0.0, 0.25, 0.1643], ["Ga", 0.25, 0.0, 0.1643], ["Ga", 0.0, 0.75, 0.1643], ["Ga", 0.25, 0.5, 0.1643], ["Ga", 0.5, 0.25, 0.1643], ["Ga", 0.75, 0.0, 0.1643], ["Ga", 0.5, 0.75, 0.1643], ["Ga", 0.75, 0.5, 0.1643], ["Sb", 0.125, 0.125, 0.1232], ["Sb", 0.375, 0.375, 0.1232], ["Sb", 0.125, 0.625, 0.1232], ["Sb", 0.375, 0.875, 0.1232], ["Sb", 0.625, 0.125, 0.1232], ["Sb", 0.875, 0.375, 0.1232], ["Sb", 0.625, 0.625, 0.1232], ["Sb", 0.875, 0.875, 0.1232], ["Ga", 0.9995, 0.9987, 0.0829], ["Ga", 0.2481, 0.2557, 0.0804], ["Ga", 0.0009, 0.5019, 0.0787], ["Ga", 0.2495, 0.7457, 0.0831], ["Ga", 0.4955, 0.0044, 0.0827], ["Ga", 0.7529, 0.2504, 0.0823], ["Ga", 0.5021, 0.4996, 0.0821], ["Ga", 0.752, 0.7468, 0.0818], ["Sb", 0.1356, 0.3878, 0.0342], ["Sb", 0.3606, 0.1155, 0.0403], ["Sb", 0.1224, 0.8684, 0.0436], ["Sb", 0.3775, 0.628, 0.0403], ["Sb", 0.631, 0.3793, 0.0409], ["Sb", 0.8773, 0.1236, 0.0411], ["Sb", 0.6246, 0.8779, 0.0435], ["Sb", 0.8771, 0.6365, 0.0361], ["Ga", 0.0479, 0.2094, 0.0062], ["Ga", 0.246, 0.9705, 0.9971], ["Ga", 0.9779, 0.793, 0.9962], ["Ga", 0.2674, 0.5276, 0.9894], ["Ga", 0.5158, 0.2258, 0.0109], ["Ga", 0.7218, 0.0233, 0.0032], ["Ga", 0.4709, 0.7878, 0.0051], ["Ga", 0.7524, 0.5046, 0.998], ["O", 0.8208, 0.7294, 0.7846], ["O", 0.352, 0.2593, 0.4481], ["O", 0.8604, 0.3333, 0.5575], ["Nb", 0.2454, 0.1664, 0.8795], ["O", 0.6325, 0.0782, 0.8871], ["O", 0.5004, 0.8312, 0.6691], ["O", 0.9126, 0.7653, 0.4391], ["Nb", 0.4522, 0.8788, 0.9297], ["Nb", 0.4108, 0.5673, 0.7674], ["O", 0.665, 0.2097, 0.567], ["O", 0.3801, 0.8904, 0.9814], ["Nb", 0.8817, 0.6425, 0.4759], ["Nb", 0.0559, 0.39, 0.8613], ["O", 0.2777, 0.5996, 0.7955], ["Nb", 0.6545, 0.685, 0.9306], ["O", 0.613, 0.1325, 0.7566], ["O", 0.5274, 0.4663, 0.7589], ["O", 0.8103, 0.49, 0.5982], ["O", 0.0054, 0.9606, 0.4508], ["O", 0.3446, 0.8788, 0.4304], ["O", 0.7473, 0.6535, 0.4521], ["O", 0.3284, 0.4171, 0.9629], ["Nb", 0.6007, 0.0877, 0.4809], ["Nb", 0.8686, 0.2979, 0.9387], ["Nb", 0.4513, 0.3527, 0.4702], ["O", 0.5066, 0.6879, 0.7862], ["O", 0.2643, 0.1613, 0.6077], ["Nb", 0.8874, 0.1223, 0.6612], ["O", 0.1728, 0.9938, 0.5726], ["Nb", 0.5277, 0.0011, 0.7633], ["O", 0.32, 0.4712, 0.7363], ["O", 0.1735, 0.2871, 0.8604], ["O", 0.6093, 0.1194, 0.9923], ["O", 0.0034, 0.2019, 0.6831], ["O", 0.5422, 0.2449, 0.8987], ["Nb", 0.5378, 0.6994, 0.6947], ["O", 0.5959, 0.3479, 0.4564], ["O", 0.937, 0.358, 0.7329], ["O", 0.6509, 0.7023, 0.731], ["O", 0.0217, 0.3525, 0.6182], ["O", 0.4386, 0.1512, 0.5746], ["O", 0.4826, 0.0287, 0.9354], ["O", 0.7795, 0.9223, 0.878], ["O", 0.371, 0.4038, 0.8825], ["O", 0.1677, 0.9087, 0.9554], ["O", 0.9916, 0.8883, 0.9089], ["O", 0.9312, 0.0719, 0.5581], ["O", 0.3937, 0.1543, 0.851], ["Nb", 0.1761, 0.7581, 0.9348], ["O", 0.4561, 0.1238, 0.6535], ["Nb", 0.8293, 0.9315, 0.9274], ["O", 0.0584, 0.6979, 0.8187], ["O", 0.6458, 0.8157, 0.8274], ["O", 0.2879, 0.9481, 0.6774], ["Nb", 0.3399, 0.8983, 0.4862], ["O", 0.1467, 0.1265, 0.4296], ["O", 0.5374, 0.649, 0.8937], ["Nb", 0.5411, 0.1725, 0.8519], ["O", 0.7417, 0.5862, 0.9007], ["O", 0.8434, 0.1947, 0.7733], ["Zr", 0.7616, 0.0906, 0.5612], ["O", 0.1348, 0.5176, 0.8537], ["O", 0.4215, 0.6584, 0.7259], ["O", 0.113, 0.4387, 0.688], ["O", 0.758, 0.3912, 0.8212], ["Nb", 0.7764, 0.461, 0.5504], ["O", 0.1355, 0.1048, 0.9066], ["O", 0.5247, 0.7615, 0.9586], ["O", 0.4732, 0.0001, 0.7176], ["O", 0.5857, 0.04, 0.824], ["O", 0.9224, 0.9186, 0.9733], ["O", 0.8475, 0.9741, 0.6656], ["Nb", 0.6337, 0.9236, 0.8613], ["O", 0.3915, 0.9532, 0.6106], ["O", 0.6829, 0.5759, 0.8004], ["O", 0.3232, 0.217, 0.9172], ["O", 0.0204, 0.9196, 0.8329], ["Nb", 0.3404, 0.9306, 0.8356], ["O", 0.9072, 0.5178, 0.8511], ["O", 0.5952, 0.8449, 0.9048], ["Nb", 0.0287, 0.9973, 0.5868], ["O", 0.7005, 0.0349, 0.5153], ["O", 0.1286, 0.0888, 0.989], ["Nb", 0.4208, 0.9661, 0.6663], ["Nb", 0.0054, 0.8172, 0.8635], ["O", 0.1381, 0.7326, 0.8849], ["O", 0.9926, 0.3622, 0.9049], ["O", 0.4637, 0.5028, 0.8189], ["Nb", 0.2184, 0.6479, 0.8384], ["Nb", 0.3829, 0.2318, 0.6281], ["Zr", 0.8799, 0.3695, 0.786], ["O", 0.7125, 0.3581, 0.7561], ["O", 0.7847, 0.1743, 0.6958], ["O", 0.6666, 0.5938, 0.9695], ["O", 0.4921, 0.9905, 0.462], ["Nb", 0.7693, 0.471, 0.8696], ["O", 0.9551, 0.8646, 0.5991], ["O", 0.5274, 0.1948, 0.5037], ["O", 0.7727, 0.7776, 0.9378], ["Nb", 0.818, 0.8795, 0.625], ["O", 0.3247, 0.3227, 0.665], ["Nb", 0.2714, 0.451, 0.689], ["Nb", 0.6551, 0.7248, 0.7815], ["Nb", 0.4694, 0.5259, 0.8744], ["Zr", 0.5231, 0.291, 0.5552], ["O", 0.9898, 0.3249, 0.8223], ["Nb", 0.6007, 0.1395, 0.9371], ["O", 0.25, 0.6426, 0.9559], ["O", 0.1876, 0.8792, 0.4894], ["O", 0.8804, 0.7309, 0.8546], ["O", 0.5188, 0.463, 0.9221], ["O", 0.1424, 0.7416, 0.4358], ["O", 0.8968, 0.0671, 0.9217], ["Zr", 0.0463, 0.0332, 0.9441], ["O", 0.6128, 0.467, 0.8575], ["O", 0.0124, 0.066, 0.6294], ["O", 0.4658, 0.3364, 0.6036], ["O", 0.4282, 0.3726, 0.5192], ["O", 0.2365, 0.0222, 0.8527], ["O", 0.8405, 0.3594, 0.4342], ["O", 0.0492, 0.7242, 0.9589], ["O", 0.5027, 0.2535, 0.9613], ["O", 0.3063, 0.5637, 0.6651], ["O", 0.3965, 0.9728, 0.7906], ["O", 0.9278, 0.5234, 0.781], ["O", 0.5643, 0.5929, 0.6668], ["O", 0.7544, 0.7617, 0.6376], ["O", 0.7899, 0.3469, 0.8944], ["O", 0.8338, 0.1935, 0.6202], ["O", 0.9638, 0.5387, 0.4546], ["O", 0.4181, 0.4812, 0.4451], ["O", 0.6358, 0.4223, 0.5462], ["O", 0.9816, 0.7419, 0.5011], ["O", 0.3208, 0.8278, 0.9142], ["Nb", 0.3318, 0.0388, 0.5764], ["O", 0.3602, 0.9908, 0.5291], ["Nb", 0.9158, 0.645, 0.8119], ["O", 0.8403, 0.4093, 0.9691], ["O", 0.455, 0.9241, 0.8683], ["O", 0.9814, 0.2153, 0.9605], ["O", 0.3342, 0.6136, 0.867], ["O", 0.5691, 0.2839, 0.819], ["Nb", 0.0541, 0.8259, 0.4648], ["Nb", 0.8824, 0.3501, 0.6106], ["O", 0.8249, 0.569, 0.5194], ["O", 0.8593, 0.3869, 0.662], ["O", 0.7403, 0.2147, 0.9442], ["O", 0.3948, 0.7783, 0.4996], ["Nb", 0.6061, 0.437, 0.8024], ["O", 0.27, 0.7996, 0.8296], ["O", 0.731, 0.9697, 0.5959], ["Nb", 0.9859, 0.3551, 0.6879], ["Nb", 0.4174, 0.3523, 0.9291], ["Nb", 0.7332, 0.2149, 0.7431], ["O", 0.6161, 0.8867, 0.7635], ["O", 0.6774, 0.1511, 0.4449], ["O", 0.7096, 0.9977, 0.9523]]}, "definitions": "The barrier for holes is the channel's valence edge less the insulator's, and that for electrons is the insulator's conduction edge less the channel's. By our own rule, the glass's valence edge passes over one filled level for every 20 anions, which in oxides usually puts it 0.2 to 0.7 eV under the highest, and with nitrogen can put it further. Its conduction edge passes over up to as many empty levels that are spread over fewer than ten atoms.", "run_times": ["r²SCAN and HSE06 on the channel's crystal in our DFT code (8 atoms): 64 s on 16 vCPUs (AMD EPYC).", "melt, quench and vibrations of the glass with PET-MAD, 6 runs (100 atoms): 1,898 to 2,114 s each on 4 vCPUs (AMD EPYC).", "r²SCAN relaxation of the glass in our DFT code, 6 runs (100 atoms): 199 to 458 s each on 16 vCPUs (AMD EPYC).", "levels of the glass in our DFT code, once with HSE06 and twice with dielectric-dependent PBE0, 6 runs (100 atoms): 321 to 491 s each on 16 vCPUs (AMD EPYC, Intel Xeon).", "melt and quench of the insulator on the channel with PET-MAD, 10 runs (245 atoms): 671 to 1,405 s each on 16 vCPUs (AMD EPYC, Intel Xeon).", "r²SCAN relaxation of the stack in our DFT code, 10 runs (245 atoms): 485 to 828 s each on 16 vCPUs (AMD EPYC, Intel Xeon)."]}